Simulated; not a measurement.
{"formula": "Sc3CuS", "space_group": "Cmcm", "property": "surface energy and work function", "of": {"face": "(0 0 1)", "terminations": ["half a plane of Sc, with S at 0.68 Å beneath it as cut", "half a plane of Sc, with ScCu at 1.67 Å beneath it as cut"]}, "method": {"name": "r²SCAN on a slab", "program": "dft", "known_error": "In our r²SCAN tests on four faces of Fe and Ni, work functions were 0.25 to 1.0 eV too low, and Fe's mean surface energy matched measurement; other magnets' are untested."}, "notes": ["The slab was started in the crystal's magnetic order, and no other was tried at the face.", "The surface stress is rough: in our test on one face of a metal, it went from 0.8 to 1.9 N/m with the mesh and the thickness.", "The cut leaves half of one plane on each side, and a face that ends in a whole plane can have very different values.", "The slab's two sides differ, so its energy and stress are their means, and any pair of numbers is in the order of the terminations.", "The slab is bare and stoichiometric. A learned potential (PET-OMat) chose its cut and starting positions, from which r²SCAN relaxed it, with its middle held. A reconstruction may have been missed, and no other thickness was tried."], "caution": "The crystal's structure or ground state is in some doubt; see the notes after the results.", "values": {"mean_surface_energy_J_per_m2": 1.41, "work_function_eV": [3.69, 3.36], "mean_tensile_surface_stress_averaged_over_directions_N_per_m": 0.6, "outer_atoms_move_out_from_slab_middle_A": [{"Sc": -0.49}, {"Sc": -0.31}]}, "structure": {"cell": {"a": 3.556, "b": 11.637, "c": 9.402}, "sites": [["Sc", "4c", 0, 0.0771, 0.25], ["Sc", "8f", 0, 0.3546, 0.0723], ["Cu", "4c", 0, 0.7486, 0.25], ["S", "4a", 0, 0, 0]], "relaxed_in": "r²SCAN", "starting_structure": "a calculated one from the Open Quantum Materials Database", "slab": {"atoms": 40, "thickness_A": 18.8, "surface_cell": {"a": 3.56, "b": 11.64, "gamma": 90.0}}}, "ground_state": {"method": "r²SCAN", "program": "dft", "energy_above_hull_meV_per_atom": 33, "magnetic_order": "antiferromagnetic", "kind_of_order_is_decided_in_this_method": false}, "notes_on_the_results": {"notes": ["The cut breaks 31.4 Sc–Sc (3.31 to 3.65 Å), 12.1 Sc–Cu (2.73 to 3.26 Å) and 9.7 Sc–S (2.52 to 2.55 Å) bonds per nm², for the two new faces together.", "Another cut of this face gives 1.34 J/m², as the mean of its two sides.", "Another cut of this face gives 1.46 J/m².", "The remaining notes are on the crystal's structure and ground state.", "The magnetic order is undecided, since the lowest states are too close to rank with confidence. Only some starts reach its moments, and DFT often gives such a metal moments that the real one lacks, so this one's may not be real."]}, "run_times": {"this_property": ["The learned potential PET-OMat, first guess at the structure, which DFT may not use (10 atoms): 9 s on 4 vCPUs (AMD EPYC).", "The learned potential PET-OMat, screening and relaxations of candidate slabs, 3 runs (at most 96 atoms): from 30 s (1 face) to 4.3 min (14 faces) on 16 vCPUs, summing to 5.4 min.", "r²SCAN relaxation in a fixed cell, 6 runs (spin-polarised, cell with vacuum, 5 steps): from 3.9 min (20 atoms, 66 k-points) to 15 min (40 atoms, 44 k-points) on 16 vCPUs, summing to 46 min.", "r²SCAN single point, 9 runs (spin-polarised): from 70 s (10 atoms, 1,050 k-points) to 12 min (40 atoms, 80 k-points, cell with vacuum) on 16 vCPUs, summing to 46 min.", "Together these used 26 vCPU-hours.", "These runs were for 5 cuts of its faces together."]}}